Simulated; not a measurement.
{"formula": "La3Pt4Ga4", "space_group": "Immm", "property": "surface energy and work function", "of": {"face": "(0 0 1)", "termination": "half a plane of LaPt2, with La at 1.80 Å beneath it as cut"}, "method": {"name": "r²SCAN on a slab", "program": "dft", "known_error": "In our r²SCAN tests, work functions were 0.2 eV too low on average and up to 0.7 (37 faces of 16 crystals), and five elements' mean surface energies within 21% of measurement; compounds' are untested."}, "notes": ["The surface stress is rough: in our test on one face of a metal, it went from 0.8 to 1.9 N/m with the mesh and the thickness.", "The cut leaves half of one plane on each side, and a face that ends in a whole plane can have very different values.", "The cut breaks 16.0 La–Pt (3.12 to 3.18 Å), 6.4 Pt–Ga (2.63 Å), 3.2 La–La (3.61 Å) and 3.2 Pt–Pt (3.07 Å) bonds per nm², for the two new faces together.", "The slab is bare and stoichiometric. A learned potential (PET-OMat) chose its cut and starting positions, from which r²SCAN relaxed it. A reconstruction may have been missed, and no other thickness was tried.", "The values leave out spin–orbit coupling."], "structure": {"cell": {"a": 4.233, "b": 7.364, "c": 14.448}, "sites": [["La", "2a", 0, 0, 0], ["La", "4j", 0.5, 0, 0.3752], ["Pt", "4h", 0, 0.2082, 0.5], ["Pt", "4i", 0, 0, 0.2157], ["Ga", "8l", 0, 0.3065, 0.3251]], "relaxed_in": "r²SCAN", "starting_structure": "a guess, made by putting other elements into another crystal's structure, and relaxing or resizing it with learned potentials", "slab": {"atoms": 44, "thickness_A": 14.4, "surface_cell": {"a": 4.23, "b": 14.73, "gamma": 90.0}}}, "values": {"surface_energy_J_per_m2": 1.2, "work_function_eV": 3.61, "tensile_surface_stress_averaged_over_directions_N_per_m": 1.6, "outer_atoms_move_out_from_slab_middle_A": {"La": -0.23, "Pt": -0.28}}, "ground_state": {"method": "r²SCAN", "program": "dft", "energy_above_hull_meV_per_atom": 0, "magnetic_order": "none"}, "notes_on_the_results": {"notes": ["Another cut of this face gives 1.18 J/m², as the mean of its two sides."]}, "run_times": {"this_property": ["The learned potential PET-OMat, first guess at the structure, which DFT may not use (11 atoms): 9 s on 4 vCPUs (Intel Xeon).", "The learned potential PET-OMat, screening and relaxations of candidate slabs, 3 runs (at most 112 atoms): from 36 s (1 face) to 4.0 min (13 faces) on 16 vCPUs (Intel Xeon), summing to 5.2 min.", "r²SCAN relaxation in a fixed cell, 4 runs (cell with vacuum): from 33 s (22 atoms, 45 k-points, 5 steps) to 1.8 min (55 atoms, 15 k-points, 7 steps) on 16 vCPUs (Intel Xeon), summing to 4.3 min.", "r²SCAN single point, 8 runs: from 41 s (22 atoms, 468 k-points) to 3.4 min (22 atoms, 104 k-points, cell with vacuum) on 16 vCPUs, summing to 11 min.", "Together these used 5.5 vCPU-hours.", "These runs were for 4 cuts of its faces together."]}}